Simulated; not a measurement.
{"formula": "Ta3Mo2Fe", "space_group": "P4/mmm", "property": "electric field gradients and quadrupole couplings", "method": {"name": "r²SCAN", "program": "dft", "known_error": "In our tests on 74 crystals, none a known magnet or with a U, 83 quadrupole couplings lay typically 10% from the measured ones, but small ones can be far off, and in four salts with nearly degenerate d orbitals Fe's Mössbauer splittings were mostly 1.6 to 3 times too large."}, "notes": ["The gradients are for atoms at rest. Vzz is the tensor's principal value of largest size. A coupling is the size of eQVzz/h, for the isotope's tabulated quadrupole moment Q (Stone, IAEA, INDC(NDS)-0833, 2021). A site's number counts its element's sites in the structure's order.", "Spin–orbit coupling is left out, which can move the gradients at and beside Ta. In our tests it moved some heavy elements' by next to nothing, and Bi's in Bi₂Se₃ by over half.", "The gradients are those of the magnetic state, whose order, uneven filling of the orbitals or slight distortion can give a site a gradient or an asymmetry that the structure's symmetry forbids. Where it makes a site's atoms differ, the largest is given. An NQR line leaves out the hyperfine field of that order, which would split it.", "The remaining notes are on the crystal's structure and ground state.", "r²SCAN puts the magnetic metals Cr, Fe and Co too low in energy beside many of their compounds, so one that has been made can seem unstable, most of all where that element is among its competing phases.", "r²SCAN can give a metal moments that are too large, or that the real one lacks, and can choose the wrong order."], "caution": "Some of these results are doubtful; see the notes after them.", "values": {"sites": {"Ta1": {"Vzz_1e21_V_per_m2": -0.96, "asymmetry": 0.0, "isotope": "181Ta", "quadrupole_coupling_size_MHz": 73.3, "highest_NQR_line_MHz": 15.7}, "Ta2": {"Vzz_1e21_V_per_m2": 5.34, "asymmetry": 0.0, "isotope": "181Ta", "quadrupole_coupling_size_MHz": 409, "highest_NQR_line_MHz": 87.7}, "Mo": {"Vzz_1e21_V_per_m2": 2.23, "asymmetry": 0.0, "Vzz_axis": "along c", "isotope": "95Mo", "quadrupole_coupling_size_MHz": 1.19, "highest_NQR_line_MHz": 0.356}, "Fe": {"Vzz_1e21_V_per_m2": -2.3, "asymmetry": 0.0}}}, "structure": {"cell": {"a": 3.187, "c": 9.431}, "sites": [["Ta", "1a", 0, 0, 0], ["Ta", "2g", 0, 0, 0.34], ["Mo", "2h", 0.5, 0.5, 0.1726], ["Fe", "1d", 0.5, 0.5, 0.5]], "relaxed_in": "r²SCAN", "starting_structure": "a calculated one from the Alexandria database"}, "ground_state": {"method": "r²SCAN", "program": "dft", "energy_above_hull_meV_per_atom": 34, "magnetic_order": "antiferromagnetic"}, "notes_on_the_results": {"notes": ["By Löwdin's projections, Mo's d orbitals hold 5.44 electrons, and dxy + dx²−y² − (dxz + dyz)/2 − dz² is 0.00, with z along the axis of Vzz. These counts move charge from anions to cations, so they compare only between sites with like neighbours, and to about 0.03 electron. A positive imbalance makes Vzz more positive, but uneven p orbitals, which aren't counted, often outweigh it.", "At Ta1, Ta2 and Fe, a coarser mesh of k-points may change the gradient by up to a quarter, or by 0.04 × 10²¹ V/m² where it is small."]}, "run_times": {"this_property": ["r²SCAN single point with electric field gradients, 2 runs (12 atoms, spin-polarised): 26 s (484 k-points) and 50 s (968 k-points) on 16 vCPUs (AMD EPYC).", "r²SCAN single point (12 atoms, 484 k-points, spin-polarised): 26 s on 16 vCPUs (AMD EPYC).", "Together these used 27 vCPU-minutes."]}}